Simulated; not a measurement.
{"formula": "Sr2CuWO6", "space_group": "I4/m", "property": "band gap and magnetic moments under pressure", "method": {"name": "r²SCAN, from cells of slightly less and more volume with the shape and atoms relaxed, at 0 K", "program": "dft", "known_error": "In our tests of r²SCAN on nine mostly stiff crystals without moments, the gap's dE/d ln V was on average 1.0 eV from the measured one and its dE/dP 7 meV per GPa, though a soft crystal's error per GPa can be many times that, and those tests say nothing of a magnet's slopes."}, "notes": ["The slopes leave out spin–orbit coupling, which can change them.", "The remaining notes are on the crystal's structure and ground state.", "r²SCAN can choose the wrong magnetic order, or give one to a crystal that really has none."], "caution": "The crystal's structure or ground state is in some doubt; see the notes after the results.", "structure": {"cell": {"a": 5.391, "c": 8.543}, "sites": [["Sr", "4d", 0, 0.5, 0.25], ["Cu", "2a", 0, 0, 0], ["W", "2b", 0, 0, 0.5], ["O", "4e", 0, 0, 0.2753], ["O", "8h", 0.2062, 0.3, 0]], "relaxed_in": "r²SCAN", "starting_structure": "a measured one from the Crystallography Open Database"}, "values": {"gap_slope_with_pressure_meV_per_GPa": -21.7, "gap_slope_with_log_volume_eV": 3.02, "least_direct_gap_slope_with_log_volume_eV": 2.96, "log_moment_slope_with_log_volume": 0.06, "hydrostatic_bulk_modulus_GPa": 139}, "ground_state": {"method": "r²SCAN", "program": "dft", "energy_above_hull_meV_per_atom": 24, "band_gap_eV": 1.18, "band_gap_with_spin_orbit_eV": 1.18, "magnetic_order": "antiferromagnetic"}, "notes_on_the_results": {"notes": ["With 2% less and more volume (steps of 0.02 in ln V), and the shape and atoms relaxed, in the same magnetic order, the pressure changes by +2.93 and −2.63 GPa, which is a bulk modulus of 139 GPa. Each 1% of volume changes a by 0.24% and c by 0.52%.", "The r²SCAN gap changes by −63 meV when squeezed and by +58 meV when stretched, so dE/d ln V is 3.02 eV and dE/dP is −21.7 meV per GPa.", "The least direct gap changes by −62 meV when squeezed and by +56 meV when stretched, so its dE/d ln V is 2.96 eV and its dE/dP is −21.3 meV per GPa.", "The integral of the spin density's size, which is 0.10 μB per atom, changes by −0.14% when squeezed and by +0.11% when stretched, so d ln m/d ln V is 0.06.", "The remaining notes are on the crystal's structure and ground state.", "Learned potentials relaxed some other structures of this formula and put them higher, and DFT didn't calculate them, so one may still be lower.", "Without a U, the gap in r²SCAN of a compound with moments on an open d shell can be several times too narrow."]}, "run_times": {"this_property": ["r²SCAN relaxation in a fixed cell, 9 runs (20 atoms, 168 k-points, spin-polarised): from 33 s (2 steps) to 94 s (5 steps) on 16 vCPUs (AMD EPYC), summing to 9.2 min.", "r²SCAN single point with band energies, 3 runs (20 atoms, 168 k-points, bands at 95 k-points, spin-polarised): 32 to 49 s each on 16 vCPUs (AMD EPYC), summing to 1.9 min.", "Together these used 3.0 vCPU-hours."]}}